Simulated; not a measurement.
{"material": "amorphous SiO₂/largely crystalline HfO₂ with an oxide layer of 75% Ce and 25% Ga", "family": "dipole layers between amorphous silica and largely crystalline hafnia", "design": {"dopant": "Ce", "codopant": "Ga", "share": 25}, "added_cations_1e14_per_cm2": {"Ce": 5.44, "Ga": 1.81}, "method": "Learned potentials made this structure. NEP89 quenched the two films, and PET-MAD relaxed them, and then, with every mass set to 25 u, melted the middle of the stack at 5000 K, held it at 3200 K for 4.5 ps, cooled it to 1400 K in 9 ps and then to 100 K, and relaxed it. r²SCAN at 500 eV (PAW, Γ point, dipole correction) then relaxed it for up to 12 steps, towards 0.12 eV/Å. Atoms tagged 0 stayed where the potentials put them, and those tagged 2 moved as one body. The undoped stacks' and crystalline oxides' values were calculated beforehand in the DFT code, with the same PAW files. A threshold shift is the vacuum step of a blank, which is the same stack with a layer of HfO₂, less this stack's.", "check_against_measurements": "This method missed its check: for six elements, differences between mean shifts were 0.32 V off, where 0.25 was allowed and predicting no change gives 0.44. That supports a large change's direction, and not its size. The other quantities are unchecked. No measured shift was compared for Ce. No measured shift was compared for Ga.", "limits": "There is no silicon channel, gate metal or fixed charge, and the layer was put at the interface by hand. The potentials have no explicit long-range electrostatics. PET-MAD's energies favour large dipoles more than r²SCAN's do, so it probably exaggerates differences between layers. The slab's free faces can set its gap. The melt's height is fixed by an assumed volume for each oxide, which the added thickness mostly repeats.", "note": "This is one small glass. Its step scatters from glass to glass by 0.6 to 1.2 V, depending on the layer, so only the mean of many is a prediction. A state's shares are as the DFT code divides it among the atoms, and another division would give other shares.", "zero_of_the_shifts": "The blank only adds HfO₂ to HfO₂, which should shift nothing, yet its vacuum step lies 0.26 ± 0.05 V from that of the stack with no layer, for an unknown cause. So the zero of these shifts is unsure by about that much, and those from the blank were mostly more negative than the measured ones.", "threshold_shift_of_all_cells_V": {"mean": -0.463, "standard_error": 0.065, "cells": 123, "mean_from_the_stack_with_no_layer": -0.201}, "r2SCAN": {"vacuum_step_hafnia_less_silica_eV": -1.251, "slab_gap_eV": 1.262, "highest_filled_state_shares": {"Si": 0.0, "O": 0.92, "Hf": 0.04, "Ce": 0.03, "Ga": 0.0}, "lowest_empty_state_shares": {"Si": 0.0, "O": 0.03, "Hf": 0.0, "Ce": 0.97, "Ga": 0.0}, "threshold_shift_V": -0.841, "largest_force_left_eV_per_angstrom": 0.098, "dopants": {"Ce": {"effective_coordination_number": 4.94, "oxygen_bond_angstrom": 2.231, "share_of_its_oxygens_on_Si": 0.42, "share_of_its_oxygens_on_Hf": 0.61}, "Ga": {"effective_coordination_number": 4.76, "oxygen_bond_angstrom": 1.881, "share_of_its_oxygens_on_Si": 0.5, "share_of_its_oxygens_on_Hf": 0.5}}, "Si_O_Si_bridges": 40, "oxygens_on_one_Si": 16, "O_O_bonds": 0}, "structure_from_the_learned_potentials": {"cell_angstrom": [10.5, 10.5, 29.0], "elements": "Si O Si Si Si O O O O Si O O Si O O O O O Si O O Si O O Si Si O Si O Si O O O O Si O O Si O Si O O O Si Si O Si Si Si O Si O O O Si O O O O O O O O Si O O O O O Si O O O Hf Hf Hf Hf Hf Hf O Hf O Hf O O O O O Hf Hf O O O O Hf O O O Hf O O O O O Hf O O O O Hf Hf Hf Hf O O O O O O O O Hf O Hf O O O Hf O O O O Hf O O O O Hf O Hf O O Hf O Ce O O O O O Ce O O Ce Ga O O O O O O O O Ce Ce Ga Ce", "tags": "11110110001110111110001100100110001001000111100100111100011001000011011112122121111121212221122221111212121121221211221111211221112211222222122211111111111111111111111", "positions_angstrom": [[2.925, 0.718, 15.011], [10.386, 0.003, 11.645], [6.358, 9.397, 11.357], [2.649, 7.907, 9.374], [8.864, 7.868, 6.406], [0.512, 3.593, 12.455], [1.766, 7.796, 10.78], [5.533, 2.681, 6.744], [7.373, 4.471, 6.104], [2.384, 2.802, 8.959], [5.677, 2.377, 16.641], [9.238, 3.815, 10.339], [6.801, 5.419, 13.811], [10.433, 10.126, 8.634], [5.35, 10.447, 10.602], [8.736, 1.098, 9.863], [9.583, 7.707, 10.141], [3.278, 1.596, 9.725], [8.102, 7.463, 9.494], [9.747, 3.645, 5.455], [7.304, 3.575, 8.548], [9.928, 2.061, 5.835], [5.615, 8.932, 12.735], [1.858, 10.47, 15.964], [4.35, 5.27, 8.864], [6.373, 3.944, 7.254], [3.309, 9.383, 9.475], [0.784, 9.171, 7.622], [3.167, 4.187, 8.744], [0.29, 7.023, 11.0], [0.606, 5.515, 10.577], [6.188, 0.344, 5.725], [8.029, 0.079, 7.57], [1.421, 7.861, 8.308], [0.265, 3.957, 10.906], [2.064, 2.247, 7.496], [4.922, 0.519, 8.077], [4.892, 4.491, 11.693], [10.311, 8.581, 6.485], [8.949, 4.845, 6.236], [3.718, 6.763, 8.943], [4.405, 10.478, 14.705], [3.31, 4.366, 11.912], [8.5, 4.518, 9.103], [4.201, 0.266, 9.494], [1.906, 10.106, 6.939], [2.13, 1.106, 6.362], [8.928, 0.63, 11.411], [5.07, 1.144, 6.577], [5.334, 5.141, 7.595], [6.715, 3.201, 15.75], [7.716, 10.131, 11.824], [0.124, 9.156, 17.914], [7.82, 5.884, 9.637], [7.746, 10.481, 5.964], [3.649, 1.097, 5.779], [9.071, 6.394, 5.731], [5.201, 5.03, 10.204], [8.654, 1.931, 12.331], [9.815, 1.931, 7.464], [0.899, 1.515, 5.364], [8.206, 3.2, 16.465], [9.45, 4.824, 7.793], [9.256, 0.728, 8.403], [8.181, 7.773, 7.891], [7.981, 8.925, 5.525], [2.338, 0.892, 13.477], [9.1, 3.925, 19.345], [8.751, 1.072, 5.247], [4.624, 8.912, 14.066], [6.901, 8.255, 10.286], [1.115, 3.019, 9.897], [3.554, 8.806, 17.947], [7.079, 9.208, 23.324], [8.823, 7.704, 18.161], [8.829, 6.624, 22.225], [5.327, 1.372, 22.222], [1.304, 5.486, 16.049], [5.327, 6.622, 22.226], [7.265, 6.313, 17.987], [7.243, 5.14, 19.624], [8.302, 0.081, 16.011], [8.547, 2.3, 18.35], [3.324, 6.22, 17.96], [1.826, 0.003, 23.693], [1.56, 7.426, 16.25], [0.082, 5.216, 21.745], [6.988, 0.919, 18.196], [0.078, 9.211, 23.324], [1.827, 6.622, 22.229], [0.075, 10.465, 21.74], [1.804, 1.12, 19.952], [1.836, 6.458, 20.046], [3.576, 10.46, 21.738], [0.078, 3.959, 23.326], [7.079, 2.486, 21.934], [1.826, 2.809, 23.75], [5.334, 5.981, 19.941], [10.316, 10.073, 16.038], [10.152, 1.236, 14.815], [1.778, 9.144, 19.795], [8.829, 8.06, 23.751], [0.999, 3.467, 15.21], [5.327, 0.001, 23.695], [6.956, 10.059, 19.683], [0.079, 7.741, 21.934], [10.071, 5.578, 15.022], [6.912, 8.891, 17.814], [8.826, 0.002, 23.699], [3.598, 10.135, 19.612], [8.829, 1.373, 22.224], [3.578, 9.209, 23.323], [0.072, 10.394, 19.58], [1.828, 8.062, 23.753], [10.338, 1.256, 17.923], [5.315, 1.079, 20.135], [7.08, 10.459, 21.739], [3.577, 7.735, 21.937], [5.286, 8.951, 19.824], [8.788, 9.108, 19.662], [3.83, 0.935, 18.076], [3.41, 5.063, 19.648], [0.077, 2.493, 21.931], [9.418, 7.294, 14.39], [7.551, 6.82, 13.974], [7.079, 7.735, 21.935], [8.825, 5.251, 23.696], [1.786, 7.762, 18.223], [8.851, 6.384, 20.107], [9.097, 8.105, 16.189], [5.328, 2.809, 23.748], [3.574, 5.208, 21.743], [0.229, 5.068, 19.574], [1.047, 4.277, 17.681], [7.075, 5.209, 21.74], [3.577, 2.486, 21.935], [5.326, 5.25, 23.698], [3.576, 3.957, 23.326], [8.829, 2.81, 23.752], [1.825, 1.374, 22.22], [10.444, 9.115, 14.282], [5.328, 8.06, 23.749], [7.078, 3.957, 23.324], [1.828, 5.252, 23.705], [2.612, 3.467, 13.743], [5.366, 8.321, 15.394], [2.837, 5.176, 14.831], [3.211, 2.194, 15.581], [5.542, 5.516, 12.793], [6.301, 4.702, 15.228], [9.647, 3.07, 14.359], [5.513, 2.995, 11.91], [3.15, 8.518, 13.553], [2.095, 2.364, 17.976], [5.306, 2.201, 18.527], [7.861, 4.341, 13.178], [10.498, 7.291, 12.551], [6.887, 2.146, 14.485], [1.796, 3.842, 19.97], [0.006, 6.522, 18.143], [6.732, 3.337, 18.994], [3.95, 3.502, 18.549], [8.835, 1.156, 20.094], [5.214, 7.458, 17.745], [6.397, 0.043, 16.147], [7.058, 2.693, 12.717], [1.393, 9.481, 12.748]]}, "structure_after_r2SCAN": {"cell_angstrom": [10.5, 10.5, 29.0], "elements": "Si O Si Si Si O O O O Si O O Si O O O O O Si O O Si O O Si Si O Si O Si O O O O Si O O Si O Si O O O Si Si O Si Si Si O Si O O O Si O O O O O O O O Si O O O O O Si O O O Hf Hf Hf Hf Hf Hf O Hf O Hf O O O O O Hf Hf O O O O Hf O O O Hf O O O O O Hf O O O O Hf Hf Hf Hf O O O O O O O O Hf O Hf O O O Hf O O O O Hf O O O O Hf O Hf O O Hf O Ce O O O O O Ce O O Ce Ga O O O O O O O O Ce Ce Ga Ce", "tags": "11110110001110111110001100100110001001000111100100111100011001000011011112122121111121212221122221111212121121221211221111211221112211222222122211111111111111111111111", "positions_angstrom": [[3.026, 0.78, 14.938], [10.425, -0.0, 11.587], [6.396, 9.427, 11.338], [2.663, 7.917, 9.359], [8.864, 7.868, 6.406], [0.556, 3.646, 12.415], [1.796, 7.812, 10.768], [5.533, 2.681, 6.744], [7.373, 4.471, 6.104], [2.384, 2.802, 8.959], [5.768, 2.479, 16.538], [9.237, 3.825, 10.339], [6.906, 5.496, 13.715], [10.433, 10.126, 8.634], [5.36, 10.461, 10.602], [8.732, 1.115, 9.856], [9.606, 7.733, 10.131], [3.279, 1.599, 9.731], [8.125, 7.473, 9.491], [9.747, 3.645, 5.455], [7.304, 3.575, 8.548], [9.928, 2.061, 5.835], [5.676, 8.951, 12.718], [1.981, 10.503, 15.884], [4.35, 5.27, 8.864], [6.373, 3.944, 7.254], [3.318, 9.394, 9.466], [0.784, 9.171, 7.622], [3.167, 4.187, 8.744], [0.318, 7.051, 10.978], [0.613, 5.543, 10.531], [6.188, 0.344, 5.725], [8.029, 0.079, 7.57], [1.421, 7.861, 8.308], [0.272, 3.988, 10.87], [2.064, 2.247, 7.496], [4.922, 0.519, 8.077], [4.956, 4.544, 11.655], [10.311, 8.581, 6.485], [8.949, 4.845, 6.236], [3.718, 6.763, 8.943], [4.509, 10.543, 14.651], [3.375, 4.441, 11.858], [8.497, 4.526, 9.1], [4.211, 0.276, 9.492], [1.906, 10.106, 6.939], [2.13, 1.106, 6.362], [8.972, 0.647, 11.397], [5.07, 1.144, 6.577], [5.334, 5.141, 7.595], [6.82, 3.287, 15.653], [7.742, 10.174, 11.826], [0.227, 9.274, 17.84], [7.842, 5.897, 9.649], [7.746, 10.481, 5.964], [3.649, 1.097, 5.779], [9.071, 6.394, 5.731], [5.256, 5.061, 10.164], [8.746, 1.952, 12.321], [9.815, 1.931, 7.464], [0.899, 1.515, 5.364], [8.31, 3.276, 16.363], [9.45, 4.824, 7.793], [9.256, 0.728, 8.403], [8.181, 7.773, 7.891], [7.981, 8.925, 5.525], [2.457, 0.935, 13.397], [9.218, 4.067, 19.24], [8.751, 1.072, 5.247], [4.697, 8.959, 14.048], [6.938, 8.288, 10.276], [1.106, 3.022, 9.879], [3.675, 8.935, 17.859], [7.208, 9.349, 23.22], [8.944, 7.827, 18.1], [8.958, 6.765, 22.121], [5.455, 1.513, 22.119], [1.403, 5.601, 15.964], [5.456, 6.763, 22.122], [7.381, 6.442, 17.901], [7.37, 5.261, 19.531], [8.439, 0.245, 15.909], [8.677, 2.426, 18.272], [3.437, 6.352, 17.864], [1.954, 0.144, 23.59], [1.62, 7.553, 16.146], [0.211, 5.356, 21.642], [7.119, 1.05, 18.089], [0.207, 9.352, 23.221], [1.956, 6.763, 22.126], [0.203, 10.606, 21.637], [1.934, 1.255, 19.838], [1.956, 6.592, 19.943], [3.704, 10.601, 21.635], [0.207, 4.1, 23.223], [7.207, 2.626, 21.831], [1.954, 2.95, 23.646], [5.456, 6.115, 19.825], [10.438, 10.151, 15.954], [10.366, 1.299, 14.728], [1.895, 9.276, 19.696], [8.958, 8.201, 23.648], [1.074, 3.587, 15.158], [5.456, 0.142, 23.592], [7.083, 10.198, 19.59], [0.207, 7.882, 21.831], [10.147, 5.672, 14.965], [7.033, 9.035, 17.73], [8.954, 0.142, 23.596], [3.712, 10.262, 19.517], [8.958, 1.514, 22.121], [3.707, 9.349, 23.219], [0.198, 10.527, 19.487], [1.956, 8.203, 23.65], [10.47, 1.39, 17.834], [5.446, 1.216, 20.028], [7.208, 10.599, 21.635], [3.706, 7.876, 21.834], [5.41, 9.078, 19.729], [8.906, 9.247, 19.584], [3.959, 1.053, 17.976], [3.531, 5.194, 19.551], [0.206, 2.634, 21.828], [9.489, 7.374, 14.344], [7.636, 6.909, 13.865], [7.207, 7.876, 21.832], [8.953, 5.392, 23.593], [1.905, 7.894, 18.115], [8.971, 6.523, 20.002], [9.17, 8.232, 16.117], [5.456, 2.95, 23.645], [3.702, 5.349, 21.639], [0.351, 5.204, 19.482], [1.182, 4.413, 17.612], [7.204, 5.35, 21.637], [3.705, 2.627, 21.832], [5.454, 5.391, 23.595], [3.705, 4.098, 23.223], [8.958, 2.95, 23.648], [1.954, 1.515, 22.117], [10.523, 9.184, 14.196], [5.457, 8.201, 23.646], [7.206, 4.098, 23.221], [1.956, 5.393, 23.602], [2.658, 3.54, 13.672], [5.465, 8.399, 15.372], [2.934, 5.264, 14.756], [3.293, 2.258, 15.502], [5.622, 5.579, 12.731], [6.434, 4.791, 15.144], [9.729, 3.124, 14.317], [5.58, 3.052, 11.87], [3.224, 8.554, 13.548], [2.213, 2.496, 17.885], [5.424, 2.326, 18.427], [7.961, 4.419, 13.076], [10.555, 7.326, 12.527], [6.981, 2.232, 14.394], [1.923, 3.967, 19.882], [0.122, 6.65, 18.048], [6.855, 3.466, 18.883], [4.086, 3.636, 18.468], [8.952, 1.295, 19.992], [5.341, 7.59, 17.711], [6.524, 0.158, 16.05], [7.161, 2.778, 12.618], [1.481, 9.536, 12.699]]}, "run_times": ["melt and quench of 2 cells with the learned potential PET-MAD, 64 runs (167 atoms): 2,063 to 5,001 s each on 4 vCPUs (AMD EPYC, Intel Xeon).", "r²SCAN relaxation, 128 runs (167 atoms): 434 to 13,799 s each on 16 vCPUs (AMD EPYC, Intel Xeon).", "HSE06 single point, 4 runs (167 atoms): 563 to 1,136 s each on 16 vCPUs (AMD EPYC, Intel Xeon)."]}